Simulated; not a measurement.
{"formula": "Ba3Nb16O23", "space_group": "Cmmm", "property": "vacancy", "of": {"defect": "Nb vacancy", "site": ["Nb", "4h", 0.3274, 0, 0.5], "charge": 0}, "method": {"name": "r²SCAN supercell, relaxed in a fixed cell", "program": "dft", "known_error": "In 25 pure metals the vacancy's energy was 0.3 eV from the measured one on average and up to 1.1 eV off; no alloy or metallic compound was checked, and of magnetic compounds only two oxides, whose O vacancies were 0.3 and 0.9 eV too high."}, "notes": ["It is in a supercell of 84 atoms that repeats every 8.3 Å.", "In the compound the chemical potential of Nb is at most its element's, and wherever it is lower, the vacancy costs less by as much.", "An element's sites are numbered in the order in which the structure lists them."], "values": {"formation_energy_with_its_atom_put_in_its_element_eV": 2.12, "the_same_with_no_atom_moved_eV": 3.01, "element_as": "bcc Nb (space group Im-3m)", "change_of_net_moment_muB": 0.0}, "structure": {"cell": {"a": 12.492, "b": 20.965, "c": 4.167}, "sites": [["Ba", "2a", 0, 0, 0], ["Ba", "4i", 0, 0.201, 0], ["Nb", "4h", 0.3274, 0, 0.5], ["Nb", "4j", 0, 0.3989, 0.5], ["Nb", "8p", 0.1711, 0.3983, 0], ["Nb", "8q", 0.1667, 0.3048, 0.5], ["Nb", "8q", 0.169, 0.101, 0.5], ["O", "2c", 0.5, 0, 0.5], ["O", "4g", 0.334, 0, 0], ["O", "4h", 0.1596, 0, 0.5], ["O", "4i", 0, 0.4035, 0], ["O", "4j", 0, 0.1032, 0.5], ["O", "4j", 0, 0.2988, 0.5], ["O", "8p", 0.1598, 0.3005, 0], ["O", "8p", 0.1615, 0.0993, 0], ["O", "8q", 0.1665, 0.1996, 0.5]], "relaxed_in": "r²SCAN", "starting_structure": "a calculated one from the Materials Project"}, "ground_state": {"method": "r²SCAN", "program": "dft", "energy_above_hull_meV_per_atom": 0, "magnetic_order": "none"}, "notes_on_the_results": {"notes": ["Of the sites that DFT relaxed, the cheapest is Nb1.", "Relaxing moves the nearest atoms: 4 O by 0.03 to 0.18 Å outwards.", "A learned potential (PET-OMat) gave DFT its first guesses, and found no other low minimum by pushing the atoms around this vacancy. Also relaxed: Nb2, 0.27 eV higher (its largest move is O's 0.12 Å); Nb4, 0.99 eV higher (its largest move is Ba's 0.28 Å); Nb3, 1.13 eV higher (its largest move is Nb's 0.11 Å); Nb5, 1.15 eV higher. That comparison is only on the relaxation's coarser k-points."]}, "run_times": {"this_property": ["The learned potential PET-OMat, relaxations of a supercell with a vacancy (83 atoms, 5 defect positions): 60 s on 16 vCPUs (Intel Xeon).", "r²SCAN relaxation in a fixed cell, 6 runs (16 k-points): from 60 s (84 atoms, 5 steps) to 97 s (83 atoms, 7 steps) on 16 vCPUs (AMD EPYC), summing to 7.5 min.", "r²SCAN single point, 17 runs: from 41 s (83 atoms, 16 k-points) to 4.7 min (83 atoms, 16 k-points, spin-polarised) on 16 vCPUs (AMD EPYC), summing to 29 min.", "r²SCAN single point (42 atoms, 32 k-points): 37 s on 4 vCPUs (AMD EPYC).", "Together these used 10 vCPU-hours.", "Its runs, timed or not, include those on the perfect crystal, but not any shared ones behind its element's energy."]}}